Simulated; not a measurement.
{"material": "amorphous Hf₆₉Sr₃₁ oxide", "nominal_atomic_percent": {"Hf": 25.65, "O": 62.83, "Sr": 11.52}, "how_its_cells_were_made": "The learned potential PET-MAD-S 1.6 cooled 6 melts of about 101 atoms (starting temperature 4400 to 4500 K) at 97 to 99 K/ps, with its pressure corrected to DFT's, to 45% of their starting temperature, and then to 300 K in a few ps. VASP, in r²SCAN+rVV10 without spin, then relaxed each glass's atoms and volume at 0 K. Springs kept the hot anions from pairing. So fast a quench leaves more disorder than a real glass has, and the composition may really crystallise or unmix.", "cell": "Number 4 of 6. One cell's values scatter about the glass's.", "atoms_in_the_cell": {"Hf": 26, "O": 64, "Sr": 12}, "structure": {"method": "A learned potential's quench, last relaxed in r²SCAN+rVV10 by our DFT code.", "cubic_cell_side_angstrom": 11.418, "positions_angstrom": {"Hf": [[10.51, 5.87, 4.26], [7.37, 9.29, 7.83], [9.94, 8.23, 2.33], [4.35, 3.55, 8.29], [4.32, 0.25, 7.35], [1.25, 10.27, 7.38], [9.3, 7.65, 10.1], [10.36, 2.6, 9.98], [10.15, 8.69, 6.15], [4.19, 9.59, 9.92], [4.75, 6.76, 7.34], [3.84, 6.04, 10.14], [1.75, 3.75, 11.16], [1.35, 6.84, 1.11], [4.85, 3.35, 5.21], [2.41, 5.19, 6.13], [3.2, 0.57, 4.42], [6.63, 7.66, 0.38], [10.09, 10.77, 8.85], [1.54, 3.91, 3.33], [7.29, 4.68, 9.48], [9.95, 4.92, 7.36], [2.09, 0.83, 10.11], [0.59, 9.38, 11.08], [6.51, 2.45, 2.73], [9.36, 2.71, 4.07]], "O": [[2.94, 10.56, 8.54], [10.75, 10.6, 6.78], [6.37, 7.73, 6.9], [5.07, 6.38, 0.15], [0.42, 8.86, 1.67], [9.86, 6.64, 6.15], [11.19, 6.38, 2.21], [3.69, 4.0, 10.22], [3.06, 5.44, 8.11], [0.81, 11.31, 11.41], [2.53, 2.04, 0.28], [6.15, 4.25, 4.04], [4.68, 11.05, 5.51], [1.77, 1.98, 3.82], [11.19, 3.55, 0.18], [0.51, 0.44, 8.63], [2.07, 4.7, 1.62], [3.6, 1.68, 8.81], [9.94, 9.67, 10.57], [5.28, 2.06, 6.84], [5.67, 3.52, 1.37], [3.3, 4.41, 4.31], [2.83, 7.34, 2.27], [2.53, 8.63, 11.1], [6.04, 7.78, 2.22], [8.29, 9.31, 5.86], [10.78, 8.18, 4.26], [5.47, 5.56, 8.97], [1.07, 2.72, 9.53], [10.94, 3.96, 3.32], [11.22, 7.4, 11.0], [9.41, 10.13, 2.45], [9.59, 0.83, 10.22], [7.86, 6.14, 10.81], [3.69, 11.21, 10.96], [5.14, 4.89, 6.54], [8.69, 3.57, 10.38], [3.38, 6.98, 5.9], [7.92, 4.7, 7.63], [8.9, 6.54, 3.28], [10.09, 2.94, 7.98], [8.24, 11.13, 8.1], [1.15, 5.65, 4.52], [7.42, 8.47, 9.67], [0.56, 9.35, 9.05], [10.23, 1.02, 4.19], [1.9, 5.85, 10.76], [7.58, 1.98, 4.76], [0.58, 4.88, 7.02], [8.46, 2.96, 2.34], [2.52, 10.53, 3.37], [10.03, 6.07, 8.97], [4.68, 1.85, 3.83], [0.9, 8.49, 6.55], [9.46, 4.33, 5.36], [5.53, 10.34, 8.37], [5.62, 9.34, 11.32], [2.32, 0.32, 6.28], [3.95, 7.76, 8.95], [6.15, 3.01, 9.21], [9.45, 8.68, 8.18], [3.03, 3.28, 6.56], [6.61, 0.65, 1.9], [8.64, 8.08, 0.75]], "Sr": [[7.71, 2.03, 7.36], [4.99, 1.92, 11.22], [0.27, 0.05, 2.51], [4.09, 9.4, 1.79], [0.94, 6.92, 8.68], [7.36, 6.04, 5.27], [7.94, 11.01, 4.16], [8.13, 10.81, 0.42], [9.34, 4.83, 1.1], [0.83, 2.25, 6.99], [1.88, 8.2, 4.31], [4.69, 5.58, 2.41]]}}, "density": {"method": "The volume that VASP's r²SCAN+rVV10 gave after the learned potential's quench.", "known_error": "It was 4% from the measured density (root mean square) in 45 oxide glasses and dense films.", "g_per_cm3": 7.49}, "thermal_conductivity": {"method": "Calculated by the harmonic theory of Allen and Feldman, in r²SCAN+rVV10 without spin, by our plane-wave PAW DFT code. That relaxed the cell's atoms again at its volume, to 0.003 eV/Å, and found its force constants by perturbation theory, at 500 eV and Γ. They were interpolated to 4×4×4 wavevectors, with the long-ranged forces of the Born charges. A mode's diffusivity sums its couplings to the others by the heat flux, and we gave that sum's delta function a Gaussian's standard deviation of 0.96 meV, which is four spacings of the lower half of the modes. The modes have Bose–Einstein statistics, and the structure is frozen at every temperature. Anharmonicity, the long free paths of sound waves, any electrons' heat and a film's interfaces are left out.", "known_error": "It usually reads low, and it failed its check on films. For about 55 bulk oxide glasses at room temperature, it gave a median 0.8 of the measured value, and 0.65 to 1.1 for eight in ten. About a quarter of those were measured as diffusivities, which we multiplied by our own heat capacities. For 19 oxide and nitride films the median was 0.8 too, but that range was 0.5 to 1.6, and it predicted the changes between one laboratory's films no better than assuming none. In–Zn and In–Ga–Zn oxides read 0.45 to 0.75, and no oxide of Hf or Zr could be checked. Other temperatures are nearly unchecked, and the cold values can be much lower still, as Si₃N₄'s was at 100 K.", "at_300_k_w_per_m_k": 0.661, "along_x_y_and_z_at_300_k_w_per_m_k": [0.678, 0.674, 0.633], "by_temperature_w_per_m_k": {"100 K": 0.356, "150 K": 0.472, "200 K": 0.557, "250 K": 0.618, "300 K": 0.661, "400 K": 0.715, "500 K": 0.744, "600 K": 0.762}}, "dielectric_response": {"method": "Perturbation theory in r²SCAN+rVV10 by our DFT code, on a shifted 2×2×2 mesh, with the ions' part from the harmonic modes at Γ. One soft mode can dominate that part in a cell.", "known_error": "These weren't themselves checked against measurements. In 356 oxide cells both constants were a median 2% above those of a method in VASP, whose static constant erred by about 25% against measured oxides. That one was 1.6 to 1.8 times too high for five of nine films with much La or Zr, and only 0.4 to 0.6 of the four highest measured constants, those of Nb₂O₅, SrTa₂O₆, LaLuO₃ and a bismuth borate.", "electronic_dielectric_constant": 3.72, "static_dielectric_constant": 14.2, "mean_born_charges_e": {"Hf": 4.56, "O": -2.33, "Sr": 2.55}}, "run_times": ["r²SCAN+rVV10 relaxation, perturbation theory with a field and Allen–Feldman sums in our DFT code (102 atoms): 1,083 s on 16 vCPUs (AMD EPYC)."]}